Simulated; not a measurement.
{"formula": "Hg3FeO2F6", "space_group": "R-3m", "property": "band gap", "method": {"name": "HSE06, without phonons or spin–orbit coupling", "program": "The DFT code, with its own PAW data", "known_error": "In our tests on 44 magnetic insulators of 3d metals, HSE06 missed the measured gap, mostly an edge of absorption, by 0.7 eV on average, and was usually too wide."}, "notes": ["HSE06 can hold up moments and open a false gap in a compound that is really a metal, as many with one d electron or a mixed valence are.", "HSE06 with spin–orbit coupling isn't set up here for magnets.", "Spin–orbit coupling, which is left out, may change this gap.", "The remaining notes are on the crystal's structure and ground state.", "r²SCAN+U+rVV10 can choose the wrong magnetic order, or give one to a crystal that really has none."], "caution": "The crystal's structure or ground state is in some doubt; see the notes after the results.", "values": {"band_gap_eV": 0.9, "gap_type": null, "least_direct_gap_eV": null, "band_gap_with_spin_orbit_eV": null, "sizes_of_the_largest_moments_within_atomic_spheres_μB": {"Fe": 4.25, "O": 0.76}}, "structure": {"cell": {"a": 7.257, "c": 10.74}, "sites": [["Hg", "9d", 0.5, 0, 0.5], ["Fe", "3b", 0, 0, 0.5], ["O", "6c", 0, 0, 0.163], ["F", "18h", 0.1269, 0.8731, 0.6012]], "relaxed_in": "r²SCAN+U+rVV10 (U = 2.5 eV on Fe)", "starting_structure": "a calculated one, made by putting other elements into a structure from the Materials Project or the Crystallography Open Database and relaxing it with the learned potential PET-OMat"}, "ground_state": {"method": "r²SCAN+U+rVV10", "program": "dft", "energy_above_hull_meV_per_atom": 65, "band_gap_eV": 0.0, "band_gap_with_spin_orbit_eV": 0.0, "magnetic_order": "ferromagnetic"}, "notes_on_the_results": {"notes": ["By itself the majority spin has a gap of 2.79 eV, and the minority spin one of 0.90.", "The band edges were sought over the whole zone, but the least direct gap wasn't.", "HSE06's state is the lowest that the DFT code found in a search among other orbitals, spin states and valences, in the ground state's cell and magnetic order.", "It lies 2.8 meV per atom below the state that HSE06 reaches without a search, which over the whole zone has no gap, or one under 0.05 eV.", "Atoms of O whose moments are alike in size in r²SCAN+U+rVV10, at about 0.35 μB, have from 0.15 to 0.76 μB in it.", "Its electrons have less symmetry than the structure, which wasn't relaxed in that state.", "A distortion would probably widen the gap.", "The search can miss a lower state, and doesn't try orders of the charges or orbitals that need a larger cell.", "The gap is from a k-mesh of 108 points, and changes by under 1% on one of 256.", "The structure was relaxed as a metal's, since r²SCAN+U+rVV10 leaves it no gap.", "The remaining notes are on the crystal's structure and ground state.", "The ground state's Fermi level lies about 0.5 eV below a gap of about 1.2 eV, with 1 hole between them for every 12 atoms.", "The crystal comes out as a metal with its U, which suits insulators: a U favours moments, and an order of charges or orbitals that would open a gap can be missed."]}, "run_times": {"this_property": ["HSE06 single point (12 atoms, 108 k-points, spin-polarised): 70 s on 16 vCPUs (Intel Xeon).", "HSE06 search for a lower state of the electrons (12 atoms, 108 k-points, spin-polarised): 14 min on 16 vCPUs (Intel Xeon).", "HSE06 single point with a search for the band edges (12 atoms, 108 k-points, spin-polarised): 53 s on 16 vCPUs (Intel Xeon).", "HSE06 single point with a search for the band edges, on a denser k-mesh (12 atoms, 256 k-points, spin-polarised): 1.9 min on 16 vCPUs (Intel Xeon).", "HSE06 single point, repeated for the band edges of the state without a search (12 atoms, 108 k-points, spin-polarised): 31 s on 16 vCPUs (Intel Xeon).", "HSE06 single point for the band edges of the state without a search (12 atoms, 108 k-points, spin-polarised): 33 s on 16 vCPUs (Intel Xeon).", "Together these used 5.0 vCPU-hours."]}}